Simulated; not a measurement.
{"formula": "Rb3Ni2PaO6", "space_group": "C2/m", "property": "band gap and magnetic moments under pressure", "method": {"name": "r²SCAN+U (U = 2.4 eV on Ni), from cells of slightly less and more volume with the shape and atoms relaxed, at 0 K", "program": "dft", "known_error": "In our tests of r²SCAN on nine mostly stiff crystals without moments, the gap's dE/d ln V was on average 1.0 eV from the measured one and its dE/dP 7 meV per GPa, though a soft crystal's error per GPa can be many times that, and those tests say nothing of a magnet's slopes."}, "notes": ["The slopes leave out spin–orbit coupling, which can change them.", "The remaining notes are on the crystal's structure and ground state.", "Few compounds of Pa have been made, so a missing competing phase is likelier than usual.", "In our tests on oxides of divalent Mn or Ni, the gap in r²SCAN with a U was mostly too narrow, by up to 1.8 eV.", "With spin–orbit coupling a gap in r²SCAN+U is usually too narrow, so it needn't be nearer the real one than the gap without.", "r²SCAN+U can choose the wrong magnetic order, or give one to a crystal that really has none."], "caution": "Some of these results are doubtful; see the notes after them.", "structure": {"cell": {"a": 5.652, "b": 9.82, "c": 6.693, "beta": 106.15}, "sites": [["Rb", "2a", 0, 0, 0], ["Rb", "4g", 0, 0.3266, 0], ["Ni", "4h", 0, 0.1667, 0.5], ["Pa", "2d", 0, 0.5, 0.5], ["O", "4i", 0.2236, 0, 0.6751], ["O", "8j", 0.2256, 0.3325, 0.6727]], "relaxed_in": "r²SCAN+U (U = 2.4 eV on Ni)", "starting_structure": "a calculated one from the Alexandria database"}, "values": {"gap_slope_with_pressure_meV_per_GPa": -0.7, "gap_slope_with_log_volume_eV": 0.07, "least_direct_gap_slope_with_log_volume_eV": 0.28, "log_moment_slope_with_log_volume": -0.01, "hydrostatic_bulk_modulus_GPa": 94.6}, "ground_state": {"method": "r²SCAN+U", "program": "dft", "energy_above_hull_meV_per_atom": 130, "band_gap_eV": 3.28, "band_gap_with_spin_orbit_eV": 3.09, "magnetic_order": "ferromagnetic", "kind_of_order_is_decided_in_this_method": false}, "notes_on_the_results": {"notes": ["With 2% less and more volume (steps of 0.02 in ln V), and the shape and atoms relaxed, in the same magnetic order, the pressure changes by +1.98 and −1.80 GPa, which is a bulk modulus of 94.6 GPa. Each 1% of volume changes a by 0.33%, b by 0.36% and c by 0.31%, and the angles too.", "The r²SCAN+U gap changes by −2 meV when squeezed and by +1 meV when stretched, so dE/d ln V is 0.07 eV and dE/dP is −0.7 meV per GPa.", "The least direct gap changes by −6 meV when squeezed and by +5 meV when stretched, so its dE/d ln V is 0.28 eV and its dE/dP is −3.0 meV per GPa.", "The integral of the spin density's size, which is 0.35 μB per atom, changes by +0.02% when squeezed and by −0.02% when stretched, so d ln m/d ln V is −0.01. The net moment doesn't change.", "A slope of under 1 eV in the volume is within the method's error, so even its sign is unsure.", "The remaining notes are on the crystal's structure and ground state.", "The magnetic order is undecided, since the lowest states are too close to rank with confidence."]}, "run_times": {"this_property": ["r²SCAN+U relaxation in a fixed cell, 7 runs (12 atoms, 245 k-points, spin-polarised): from 87 s (3 steps) to 4.2 min (6 steps) on 16 vCPUs (Intel Xeon), summing to 18 min.", "r²SCAN+U single point with band energies, 3 runs (12 atoms, 245 k-points, bands at 61 k-points, spin-polarised): 29 to 39 s each on 16 vCPUs (Intel Xeon), summing to 1.8 min.", "Together these used 5.3 vCPU-hours."]}}